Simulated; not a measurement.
{"film": "amorphous In–Ga–Zn oxide (In:Ga:Zn = 2:3:1)", "defect": "one N in place of an O", "series": "N atoms in place of O in amorphous In–Ga–Zn oxide (In:Ga:Zn = 2:3:1), from site to site", "method": "Plane-wave PAW DFT in our DFT code, at the one k-point (¼, ¼, ¼) and at the film's own fixed lattice. r²SCAN found the structures, with the middle of a smooth cutoff at 330 eV in the searches and then at 540 eV. HSE06, DD-PBE0 and HISS are single points at those structures, at 510 eV. DD-PBE0 has 1/ε∞ = 0.282 of exact exchange, by the film's calculated ε∞, and HISS is a double range-separated hybrid. An even number of electrons was relaxed without spin, and then tested for a lower magnetic state in r²SCAN, but not in the hybrids. \"HSE06, relaxed\" is no single point, but has each structure converged again in HSE06. At each charge DFT relaxed starting structures about the site. Where a first round of those gave a form of the wanted sort, with an even number of electrons, a learned potential proposed more. The lowest form of that sort was taken, which needn't be the lowest in the cell. Where hops were searched, it then settled, step by step, into any lower minimum that it reaches with its charge kept, either over less than 0.2 eV or, if that minimum is no hop away, by a way no higher than its lowest hop. The film wasn't annealed about it. At −1 it's the ion N³⁻ at the chosen O's site, or within 2.5 Å of it. At 0 that N has one hole, and at +1 it's bonded to a neighbouring O, wherever the two then lie. A lone N with two holes, or one that is bonded to several O, wasn't searched. A single hole counts as trapped if two atoms have at least 0.45 of its spin in r²SCAN, by Hirshfeld's moments. r²SCAN tends to spread a hole, and to distort the film too little about it. It may find none where a hybrid would, and the hybrids' single points may bind one too weakly. That, or a missed form, would make the correlation energy U too low. A formation energy has the Fermi level at the same method's conduction edge, counts N from ½N₂ and O from ½O₂ at rest, and has Kumagai and Oba's correction for a charge's images. A level (q/q′) is the Fermi level at which those charges' lowest forms tie. Unless they say otherwise, levels are counted from the same method's conduction edge in the perfect cell, with its atoms at rest, so a positive one is in the band. The valence edge is that cell's highest filled level, and a level under it means that the holes would rather be in the band. Two charges' forms may lie at different places, and what is calculated from both then includes the energy of that move. The edges are from a 2×2×2 mesh through Γ. Electrons that spread over more than a quarter of the atoms are the band's, and give no value. Atoms' charges and spins, lengths and harmonic wavenumbers are r²SCAN's, the last with all but the defect's own atoms held. A free energy adds the ideal gases, those atoms' modes and an O₂'s spin states, less the chosen O's three modes for each O of the film that those atoms include or replace, and no other change in the film's vibrations or edges. To see whether the glass itself had relaxed, each of r²SCAN's forms was undone and relaxed, which can miss a gain. A form one hop away wasn't, and may include one. It's the end of a hop that was recorded, and others may end lower. In, Ga and Zn count as bonded to O, F or N within 2.65, 2.35 and 2.5 Å, and to Cl within 0.35 more. Two anions are bonded within 2.1 Å, or 2.3 with Cl. A metal's count of O leaves out an added O₂. Its bond to O is broken or made if it passes that length by 0.15 Å on both sides. Coordinates are in Å from the middle of the defect's anions, or from the O that has most of a lone hole, as are a form's distances to the chosen site and to other forms. The film's change leaves out any atom that is added or taken out, with its bonds.", "film's_making": "The film is modelled by 8 cubic, periodic and stoichiometric cells of 174 atoms, with no surface and no hydrogen of their own. A learned potential cooled each from a melt, at 10 K/ps from 1,900 to 700 K, at no pressure. r²SCAN relaxed the cells to zero pressure, though a cube keeps a shear stress of about 1 GPa, and aged them: it put a vacancy (neutral, and +2) or a proton at each O, or a hydride beside each metal atom, relaxed, undid that and relaxed again, and kept any form that was over 0.04 eV lower with no O–O or metal–metal bond. A wider search can still find lower ones. A sputtered or ALD film isn't made so, and its structure may differ.", "known_errors": "At 30 sites of ten such defects in three compositions, r²SCAN's search was repeated with up to twice the starts and other random shakes. Of their 55 forms, 51 kept their energy within 0.05 eV. The other four differed by 0.3 to 0.5 eV (20 to 35% of r²SCAN's mean gap), two each way, so a search can miss a lower form. In cells four times as large, relaxed again in r²SCAN at the lower cutoff and with no new search, 55 formation energies moved by 0.13 eV, and 39 levels by 0.12 (root mean squares; both about 9% of that gap). Those of charged added O, of two holes and of two trapped electrons moved by up to 0.5. At the same structures, 16 r²SCAN levels differed in VASP by 0.04 eV, and 47 formation energies by 0.08 (root mean squares; 3 and 6% of that gap). From each method's conduction edge, 27 two-electron levels of added O, and of N, F or Cl in an O's place, lay on average 0.60 eV higher in r²SCAN than in the RPA with G₀W₀'s edge, and 0.42 higher in HSE06 (20 and 14% of G₀W₀'s gap). DD-PBE0's and HISS's differed from the RPA's by 2 and 4% of it (root mean squares).", "lab_check": "No energy or level of this defect in an amorphous film was compared with a measurement, so those and their trends with composition are unchecked. In crystals, the enthalpies of making Zn₃N₂, GaN and InN from their metals' oxides and N₂, with O₂ given off, were compared with measured ones, at 298 K and with r²SCAN's harmonic modes. HSE06's were 8% too low (0.39 eV for each N; a root mean square), which misses our bar of 0.2 eV, DD-PBE0's 8%, r²SCAN's 6% and HISS's 3%. HSE06's changes between metals were off by 22% of the measured changes, within our bar of 50%. In crystalline ZnO, the (0/−1) level's depth under the conduction edge was compared with a measured optical threshold. HSE06's was 45% too shallow (0.95 eV), which misses our bar of 0.3 eV, r²SCAN's 72%, DD-PBE0's 30% and HISS's 27%, though a threshold can overstate a level's depth. There HSE06 puts most of the neutral form's hole on N, as is observed. The level's change between oxides is unchecked. HSE06's gap of amorphous InGaZnO₄ is 21% under measured ones, and DD-PBE0's and HISS's are 8 to 9% over.", "cell": {"atoms": "In24 Ga36 Zn12 O102", "side_Å": 12.95, "film's_density_g/cm³": 5.81}, "site": "cell 3, site 127 (InGa2Zn), an O that was chosen at random, apart from its cell's others", "that_O_in_the_perfect_film": {"its_metals_(and_how_many_O_each_has)": "Ga at 1.88 Å (4 O), Ga at 2.02 Å (5 O), Zn at 2.12 Å (4 O), In at 2.22 Å (6 O)", "Bader_charge_e": -1.31, "electron's_potential_energy_over_the_mean_at_O_eV": -0.38, "atoms_within_3.5_Å_of_it_xyz": "O 0.00 0.00 0.00; Ga -1.67 -0.01 -0.87; Ga 0.04 1.75 1.01; Zn -0.56 -0.99 1.79; In 1.38 -1.21 -1.25; O -0.28 0.77 2.55; O -1.41 2.35 -0.10; O -2.77 0.27 0.64; O 0.28 -2.87 -0.48; O 1.68 2.51 0.38; O 2.51 0.52 -1.70; O 0.01 -1.09 -2.90; O -2.52 -1.61 -1.13; O -1.97 1.04 -2.39; O 0.82 -2.25 2.32; O 0.47 2.25 -2.45; Ga 2.01 2.29 -1.48; O 2.72 -2.03 0.17"}, "cell's_gap_eV": {"r²SCAN": 1.6, "HSE06": 2.73, "DD-PBE0": 3.75, "HISS": 3.66, "HSE06, relaxed": 2.84}, "calculated_static_permittivity_in_the_correction": 12.9, "charges": [{"charge": "+1", "starting_structures": "33, of which 1 shared their charge with a band, or had no bond to hold it", "it_is": "N bonded to an O", "bonds": ["O–N at 1.574 Å"], "its_anions": [{"atom": "O", "its_metals_(and_how_many_O_each_has)": "Ga at 2.01 Å (5 O), In at 2.12 Å (6 O), In at 2.37 Å (5 O)", "Bader_charge_e": -0.95}, {"atom": "N", "its_metals_(and_how_many_O_each_has)": "Ga at 1.95 Å (3 O), Zn at 1.98 Å (3 O), In at 2.18 Å (5 O)", "Bader_charge_e": -0.91}], "from_the_chosen_site_Å": 1.87, "film's_change": {"furthest_move": "O by 0.76 Å", "move_over_0.5_Å": "1 O and 1 Ga", "bonds_broken": "1 In–O", "bonds_made": "1 Ga–O"}, "atoms_within_3.5_Å_xyz": "O 0.12 -0.77 -0.11; N -0.12 0.77 0.11; In 1.64 0.72 -1.16; Zn -0.54 0.84 2.05; Ga -1.63 1.46 -0.91; Ga 1.47 -1.43 1.22; In -1.48 -1.74 -1.12; O 2.77 -0.23 0.36; O 0.91 -0.39 2.65; O 0.20 0.78 -2.72; O -2.62 0.04 -1.56; O -2.50 -1.96 0.78; O -2.74 1.80 0.58; O -2.01 -0.25 2.76; Zn -1.28 -2.04 2.43", "its_own_atoms'_wavenumbers_cm⁻¹": [731, 647, 555, 500, 293, 253], "formation_energy_eV": {"r²SCAN": 6.03, "HSE06": 6.2, "DD-PBE0": 6.68, "HISS": 6.87, "HSE06, relaxed": 6.25}, "of_which_the_images'_correction_in_r²SCAN_eV": 0.11, "to_add_for_a_free_energy_eV": {"against": "1 bar of N₂ and 0.2 bar of O₂"}}, {"charge": "0", "starting_structures": "8, of which 1 shared their charge with a band, or had no bond to hold it", "its_anions": [{"atom": "N", "its_metals_(and_how_many_O_each_has)": "Ga at 1.90 Å (3 O), Ga at 1.97 Å (4 O), In at 2.17 Å (5 O)", "Bader_charge_e": -1.16, "spin": 0.79}], "atoms_with_at_least_0.1_of_the_hole's_spin": [{"atom": "N", "its_metals_(and_how_many_O_each_has)": "Ga at 1.90 Å (3 O), Ga at 1.97 Å (4 O), In at 2.17 Å (5 O)", "Bader_charge_e": -1.16, "spin": 0.79, "is_the_defect's_own_atom": true}], "from_the_chosen_site_Å": 0.28, "film's_change": {"furthest_move": "Zn by 0.74 Å", "move_over_0.5_Å": "1 Zn", "bonds_made": "1 Zn–O"}, "atoms_within_3.5_Å_xyz": "N 0.00 0.00 0.00; Ga -1.77 -0.21 -0.67; Ga -0.06 1.58 1.18; In 1.29 -1.36 -1.10; O -1.58 2.23 0.13; O -0.44 0.67 2.74; O 2.44 0.38 -1.58; O 1.58 2.41 0.57; O -2.88 0.08 0.84; O 0.17 -3.01 -0.31; O 0.34 2.05 -2.21; O -0.12 -1.26 -2.77; Zn -0.85 -1.18 2.73; Ga 1.90 2.13 -1.27; O -2.12 0.89 -2.17; O -2.66 -1.79 -0.97; Ga -1.28 2.68 -1.66; O 2.60 -2.20 0.39", "formation_energy_eV": {"r²SCAN": 4.82, "HSE06": 4.84, "DD-PBE0": 4.83, "HISS": 4.82, "HSE06, relaxed": 4.84}}, {"charge": "−1", "starting_structures": "25", "it_is": "a nitride ion", "its_anions": [{"atom": "N", "its_metals_(and_how_many_O_each_has)": "Ga at 1.87 Å (3 O), Ga at 1.94 Å (4 O), Zn at 1.99 Å (3 O), In at 2.13 Å (5 O)", "Bader_charge_e": -1.6}], "from_the_chosen_site_Å": 0.05, "film's_change": {"furthest_move": "O by 0.16 Å"}, "atoms_within_3.5_Å_xyz": "N 0.00 0.00 0.00; Ga -1.65 -0.01 -0.88; Ga 0.05 1.70 0.95; Zn -0.50 -0.95 1.68; In 1.33 -1.12 -1.22; O -0.26 0.80 2.59; O -1.46 2.42 -0.13; O -2.86 0.31 0.55; O 0.36 -2.97 -0.60; O 1.69 2.56 0.33; O 0.03 -1.08 -2.95; O 2.53 0.56 -1.80; O -2.55 -1.60 -1.20; O -1.99 1.06 -2.42; O 0.81 -2.30 2.30; O 2.73 -2.01 0.14; O 0.47 2.29 -2.49; Ga 2.01 2.31 -1.52", "its_own_atoms'_wavenumbers_cm⁻¹": [689, 644, 488], "highest_filled_Kohn–Sham_level,_where_it's_over_the_valence_edge_and_lies_at_the_defect,_from_the_conduction_edge_eV": {"r²SCAN": -1.12, "HSE06": -2.09, "DD-PBE0": -3.08, "HISS": -2.93, "HSE06, relaxed": -2.16}, "formation_energy_eV": {"r²SCAN": 3.77, "HSE06": 3.55, "DD-PBE0": 3.15, "HISS": 3.35, "HSE06, relaxed": 3.48}, "of_which_the_images'_correction_in_r²SCAN_eV": 0.13, "to_add_for_a_free_energy_eV": {"against": "1 bar of N₂ and 0.2 bar of O₂", "100 °C": -0.04}}], "between_the_charges'_forms_in_r²SCAN_Å": {"+1 and 0": 2.0, "+1 and −1": 1.9, "0 and −1": 0.3}, "levels_from_the_conduction_edge_eV": {"(+1/−1)": {"r²SCAN": -1.13, "HSE06": -1.33, "DD-PBE0": -1.77, "HISS": -1.76, "HSE06, relaxed": -1.38}, "(+1/0)": {"r²SCAN": -1.21, "HSE06": -1.36, "DD-PBE0": -1.85, "HISS": -2.05, "HSE06, relaxed": -1.41}, "(0/−1)": {"r²SCAN": -1.05, "HSE06": -1.3, "DD-PBE0": -1.68, "HISS": -1.48, "HSE06, relaxed": -1.35}}, "those_levels_over_the_valence_edge_eV": {"(+1/−1)": {"r²SCAN": 0.46, "HSE06": 1.4, "DD-PBE0": 1.98, "HISS": 1.89, "HSE06, relaxed": 1.46}, "(+1/0)": {"r²SCAN": 0.39, "HSE06": 1.38, "DD-PBE0": 1.89, "HISS": 1.61, "HSE06, relaxed": 1.43}, "(0/−1)": {"r²SCAN": 0.54, "HSE06": 1.43, "DD-PBE0": 2.07, "HISS": 2.18, "HSE06, relaxed": 1.49}}, "correlation_energy_U,_the_second_electron's_level_less_the_first's_eV": {"r²SCAN": 0.16, "HSE06": 0.06, "DD-PBE0": 0.17, "HISS": 0.57, "HSE06, relaxed": 0.06}, "stablest_of_these_charges_at_the_conduction_edge,_before_any_hop": {"r²SCAN": "−1", "HSE06": "−1", "DD-PBE0": "−1", "HISS": "−1", "HSE06, relaxed": "−1"}, "those_methods_agree_on_it": true, "formation_energy_of_this_site's_bare_vacancy,_before_any_settling_elsewhere,_by_charge_eV": {"+2": {"r²SCAN": 3.55, "HSE06": 3.65, "DD-PBE0": 4.52, "HISS": 4.49, "HSE06, relaxed": 3.81}, "0": {"r²SCAN": 4.39, "HSE06": 4.11, "DD-PBE0": 4.17, "HISS": 4.47, "HSE06, relaxed": 4.12}}, "energy_of_filling_it_from_½N₂,_with_electrons_at_the_conduction_edge_eV": {"from charge 0 to −1": {"r²SCAN": -0.62, "HSE06": -0.56, "DD-PBE0": -1.02, "HISS": -1.12, "HSE06, relaxed": -0.64}, "from charge +2 to −1": {"r²SCAN": 0.22, "HSE06": -0.11, "DD-PBE0": -1.37, "HISS": -1.14, "HSE06, relaxed": -0.32}}, "note_on_the_runs": "A run of rough relaxations has up to four, with the time of all and the steps of the longest.", "run_times": ["rough r²SCAN relaxations of a search, in our DFT code, 27 runs (174 atoms): 93 to 2,339 s each on 4 vCPUs (AMD EPYC, Intel Xeon).", "relaxations with a learned potential, and not DFT, 2 runs (174 atoms): 8 s each on one shared H100.", "r²SCAN relaxation and single point, in our DFT code, 4 runs (174 atoms): 197 to 304 s each on 8 vCPUs (AMD EPYC).", "single points in HSE06, DD-PBE0, HISS, with the search for lower states, in our DFT code, 4 runs (174 atoms): 40 to 106 s each on one H100.", "HSE06 relaxation and single point, in our DFT code, 4 runs (174 atoms): 24 to 47 s each on one H100.", "r²SCAN force constants by finite differences, in our DFT code, 3 runs (174 atoms): 174 to 1,560 s each on 8 vCPUs (AMD EPYC, Intel Xeon).", "the molecule N₂ in each method, with its modes, in our DFT code (2 atoms): 356 s on 8 vCPUs (Intel Xeon).", "the molecule O₂ in each method, in our DFT code (2 atoms): 42 s on one H200.", "rough r²SCAN relaxations of a search, in our DFT code (174 atoms): 38 s on 8 vCPUs (AMD EPYC).", "single points in r²SCAN, HSE06, DD-PBE0, HISS, with the search for lower states, in our DFT code (174 atoms): 139 s on one H100.", "single points in HSE06, with the search for lower states, in our DFT code (174 atoms): 41 s on one H100."]}